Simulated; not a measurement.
{"formula": "SrCa2Au2", "space_group": "Cmc2_1", "property": "Bader charges", "method": {"name": "r²SCAN, with Bader's analysis of the density", "program": "our DFT code", "known_error": "In our tests on over 100 crystals, our DFT code's and VASP's mean charges of an element differed by 0.01 e in the median, and by about 0.3 e at most, in perchlorates, where our DFT code's match a calculation with all the electrons."}, "notes": ["Sites are numbered by element in the order of the structure's list, and are given only where an element's atoms differ by 0.05 e or more.", "A Bader charge is not an oxidation state: in a salt it's usually smaller, and in an alloy it also counts how the atoms share the space.", "Our own script averages the atoms' charges, and gives any maximum of the density on a bond between two like atoms of a non-metal or metalloid to those atoms.", "Electrons between the atoms, as in an electride, count as an atom's unless the density has a maximum there.", "The values leave out spin–orbit coupling."], "structure": {"cell": {"a": 4.251, "b": 14.524, "c": 9.858}, "sites": [["Sr", "4a", 0, 0.1053, 0], ["Ca", "4a", 0, 0.1768, 0.3673], ["Ca", "4a", 0, 0.3922, 0.1534], ["Au", "4a", 0, 0.2548, 0.6639], ["Au", "4a", 0, 0.4653, 0.8666]], "relaxed_in": "r²SCAN", "starting_structure": "a calculated one from the Alexandria database"}, "values": {"mean_charges_e": {"Sr": 1.32, "Ca": 1.31, "Au": -1.97}, "charges_of_unlike_sites_e": {"Au1": -2.06, "Au2": -1.88}, "mean_basin_volumes_Å3": {"Sr": 23.4, "Ca": 16.5, "Au": 47.9}}, "ground_state": {"method": "r²SCAN", "program": "our DFT code", "energy_above_hull_meV_per_atom": 58, "magnetic_order": "none"}, "run_times": {"this_property": ["Our DFT code, r²SCAN single point with Bader charges (10 atoms, 288 k-points): 78 s on 4 vCPUs (Intel Xeon)."]}}